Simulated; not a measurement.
{"formula": "CsYMo2O8", "space_group": "P2/c", "property": "surface energy and band edges", "of": {"face": "(1 0 0)", "termination": "half a plane of Cs, with O at 1.37 Å beneath it as cut"}, "method": {"name": "r²SCAN on a slab, with HSE06 for the band edges that are marked so", "program": "dft", "known_error": "In our tests on ten faces, ionisation energies were on average 0.4 eV off in HSE06 and 0.8 in r²SCAN, and up to 1.1 and 1.7 too low (MgO), and seven faces' affinities 0.3 and 0.4 eV off on average, and up to 0.9 and 1.2; the surface energy is untested."}, "notes": ["The cut leaves half of one plane on each side, and a face that ends in a whole plane can have very different values.", "The cut breaks 24.8 Cs–O (3.13 to 3.56 Å) bonds per nm², for the two new faces together.", "The slab is bare and stoichiometric. A learned potential (PET-OMat) chose its cut and starting positions, from which r²SCAN relaxed it, with its middle held. A reconstruction may have been missed.", "The remaining notes are on the crystal's structure and ground state.", "In a wide-gap oxide of Ti, V, Nb, Ta, Mo or W, the gap in r²SCAN is typically 0 to 15% below the measured edge of absorption, by our tests."], "values": {"surface_energy_J_per_m2": 0.2, "ionisation_energy_eV": 5.21, "electron_affinity_eV": 1.27, "ionisation_energy_hse06_eV": 5.99, "electron_affinity_hse06_eV": 0.96, "gap_at_face_eV": 3.94, "tensile_surface_stress_averaged_over_directions_N_per_m": -0.2, "outer_atoms_move_out_from_slab_middle_A": {"Cs": -0.42}}, "structure": {"cell": {"a": 9.654, "b": 5.036, "c": 8.002, "beta": 93.01}, "sites": [["Cs", "2e", 0, 0.0602, 0.25], ["Y", "2f", 0.5, -0.0013, 0.25], ["Mo", "4g", 0.3064, 0.4783, 0.4874], ["O", "4g", 0.1421, 0.3883, 0.9746], ["O", "4g", 0.3161, 0.26, 0.3137], ["O", "4g", 0.3157, 0.2632, 0.6637], ["O", "4g", 0.434, 0.2503, 0.9959]], "relaxed_in": "r²SCAN", "starting_structure": "a calculated one from the Materials Project", "slab": {"atoms": 144, "thickness_A": 28.9, "surface_cell": {"a": 8.0, "b": 10.07, "gamma": 90.0}}}, "ground_state": {"method": "r²SCAN", "program": "dft", "energy_above_hull_meV_per_atom": 0, "magnetic_order": "none"}, "run_times": {"this_property": ["The learned potential PET-OMat, first guess at the structure, which DFT may not use (24 atoms): 10 s on 4 vCPUs (AMD EPYC).", "The learned potential PET-OMat, screening and relaxations of candidate slabs, 3 runs (at most 128 atoms): from 2.2 min (1 face) to 12 min (15 faces) on 16 vCPUs (Intel Xeon), summing to 18 min.", "r²SCAN relaxation in a fixed cell, 6 runs (cell with vacuum): from 33 s (48 atoms, 8 k-points, 6 steps) to 2.4 min (72 atoms, 8 k-points, 8 steps) on 16 vCPUs, summing to 5.8 min.", "r²SCAN single point, 10 runs: from 10 s (48 atoms, 18 k-points) to 62 s (72 atoms, 8 k-points, cell with vacuum) on 16 vCPUs, summing to 4.5 min.", "r²SCAN single point, 2 runs (24 atoms): 15 s (40 k-points) and 15 s (32 k-points) on 4 vCPUs (AMD EPYC).", "r²SCAN single point with band energies, 3 runs (cell with vacuum): from 63 s (72 atoms, 8 k-points, bands at 22 k-points) to 2.2 min (144 atoms, 6 k-points, bands at 14 k-points) on 16 vCPUs (AMD EPYC), summing to 4.6 min.", "r²SCAN single point with band energies, 2 runs (24 atoms, bands at 1 k-point): 6 s (18 k-points) and 7 s (24 k-points) on 4 vCPUs (AMD EPYC).", "HSE06 single point with band energies (24 atoms, 18 k-points, bands at 2 k-points): 24 s on 16 vCPUs (AMD EPYC).", "HSE06 single point, 3 runs (cell with vacuum): from 48 s (48 atoms, 3 k-points) to 3.0 min (96 atoms, 4 k-points) on 16 vCPUs (AMD EPYC), summing to 4.8 min.", "Together these used 10 vCPU-hours.", "These runs were for 3 cuts of its faces together."]}}